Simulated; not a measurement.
{"formula": "GeSe", "space_group": "Fm-3m", "property": "shifts of the vibrations at Γ with pressure", "method": {"name": "harmonic modes at Γ, from force constants by perturbation theory in r²SCAN, in cells with 2% less and more volume, with the shape and atoms relaxed", "program": "The DFT code, with our own scripts for the modes and their slopes", "known_error": "In our only test on a metal, Sb, the slope was nearly twice the measured one, while in 14 insulators without moments, half of 62 measured slopes, all under 10 cm⁻¹ per GPa, were met within 0.4."}, "notes": ["A line whose frequency is imaginary or zero is given no shift.", "A negative frequency is an imaginary one.", "The remaining notes are on the crystal's structure and ground state.", "A real form can lie above another if it is made at high pressure or temperature. DFT can also misrank two forms, as r²SCAN puts rutile above anatase, and hcp Co above bcc."], "caution": "Some of these results are doubtful; see the notes after them.", "values": {"highest_mode_slope_cm-1_per_GPa": null, "highest_mode_gruneisen_parameter": null, "least_gruneisen_parameter_of_modes_from_50_cm-1": null, "modes": null, "bulk_modulus_GPa": 61}, "measured": ["Measured on GeSe (Pnma): bulk modulus 37.9 GPa."], "structure": {"cell": {"a": 5.619}, "sites": [["Ge", "4a", 0, 0, 0], ["Se", "4b", 0.5, 0.5, 0.5]], "relaxed_in": "r²SCAN", "starting_structure": "a calculated one from the Materials Project"}, "ground_state": {"method": "r²SCAN", "program": "dft", "energy_above_hull_meV_per_atom": 100, "magnetic_order": "none"}, "repeats": [{"of": "the vibrations' shifts with pressure", "report": ["Where the record gives no value, any figure that this repeat has for it isn't a value either.", "There is no shift to repeat."]}], "notes_on_the_results": {"notes": ["If it's really a metal, free electrons largely hide the infrared lines.", "Unless it comes from the k-points, an imaginary frequency means that in r²SCAN the crystal would distort along that vibration. Moving the atoms along the vibration at 114i cm⁻¹ would lower the space group to I4mm, R3m or Imm2, or further, depending on how its components are combined.", "No shift counts as a value, since the structure is unstable as calculated.", "Its harmonic spectrum, by frozen waves, leaves it unsettled whether any mode is imaginary. The lowest came out at 113i cm⁻¹ at Γ. This metal's bands cross so steeply that the k-mesh of its ground state shows a gap. In our test on such a metal, KMo₃Se₃, a strongly imaginary mode vanished with three times the k-points along its chains. So no frequency here counts as a value.", "The remaining notes are on the crystal's structure and ground state.", "Another structure of this formula, one from Alexandria in space group R-3m, whose strongest bonds, judged by their lengths, form layers, lies 97 meV per atom below the crystal.", "Another structure of this formula, a measured one (COD 1528768) in space group Pnma, whose strongest bonds, judged by their lengths, form layers, lies 64 meV per atom below the crystal.", "The ground state's bands, in r²SCAN, touch or overlap only slightly, and that functional can close a real gap."]}, "run_times": {"this_property": ["r²SCAN relaxation in a fixed cell, 3 runs (2 atoms, 1,024 k-points, 1 step): 5 s each on 4 vCPUs (AMD EPYC), summing to 15 s.", "r²SCAN DFPT Γ-point phonons with their ground state, 3 runs (2 atoms, 17×17×17 k-mesh): 31 to 32 s each on 16 vCPUs (AMD EPYC), summing to 94 s.", "Together these used 26 vCPU-minutes."]}}